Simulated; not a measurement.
{"formula": "MnIr5", "space_group": "Cm", "property": "orbital make-up of the electronic states", "method": {"name": "r²SCAN, with Löwdin's projections of the states", "program": "our DFT code", "known_error": "In our tests on 61 crystals, our DFT code and VASP agreed within 0.05 eV on a centre and 1 point on a share nine times in ten, but another choice of orbitals often changes a share by 10 to 60% of itself, and typically moves a centre by 0.1 eV, or by 0.3 for an early metal's d and 0.7 for a metal's p."}, "notes": ["Our DFT code projects the states on free atoms' orbitals, made orthogonal by Löwdin's method, and our own script averages over energy, so counts and shares are approximate.", "A shell's centre is the mean energy of the middle 80% of its filled states, over all its element's atoms, and its marks are the means around their 10% and 90% points. Its count includes its share of the bonds, so a formally empty shell has one too.", "Energies are from the Fermi level, and states are counted down to −12 eV. A shell may have gaps between its marks, so its centre is a mean and needn't be a level. Weight in a distant band can pull a mark far out, and the centre too.", "Densities of states are of both spins, and are converged to about 5%, except beside narrow peaks and in dips. Those at the Fermi level are averaged over about 0.1 eV, so beside a steep edge they take in its tail.", "The rest of the states lies in shells that aren't named, such as most elements' outer s, or in no orbital, as between the atoms. Most metals' empty p shells aren't projected on, so their neighbours' counts and shares take in part of that weight.", "These states are calculated without spin–orbit coupling, which would split Ir 5d.", "The remaining notes are on the crystal's structure and ground state.", "r²SCAN can give a metal moments that are too large, or that the real one lacks, and can choose the wrong order."], "caution": "The crystal's structure or ground state is in some doubt; see the notes after the results.", "values": {"filled_shells": {"Mn 3d": {"electrons_per_atom": 5.6, "centre_eV": -3.01, "lower_mark_eV": -5.4, "upper_mark_eV": -0.9}, "Ir 5d": {"electrons_per_atom": 7.9, "centre_eV": -3.93, "lower_mark_eV": -6.8, "upper_mark_eV": -1.0}}, "states_at_the_fermi_level_per_eV_per_atom": 0.95, "mean_states_per_eV_per_atom_in_ranges_from_the_fermi_level": {"−1.5 to 0 eV": 0.84, "−0.3 to 0 eV": 0.95, "0 to 0.3 eV": 0.95, "0 to 1.5 eV": 0.89}, "shares_at_the_fermi_level_percent": {"Ir 5d": 84, "Mn 3d": 10, "the rest": 6}, "states_at_the_fermi_level_per_eV_per_atom_of_its_element": {"Mn 3d": 0.55, "Ir 5d": 0.96}}, "structure": {"cell": {"a": 9.884, "b": 2.729, "c": 6.489, "beta": 104.78}, "sites": [["Mn", "2a", 0, 0, 0], ["Ir", "2a", 0.0545, 0, 0.6114], ["Ir", "2a", 0.3325, 0, 0.6725], ["Ir", "2a", 0.3845, 0, 0.278], ["Ir", "2a", 0.662, 0, 0.3288], ["Ir", "2a", 0.7223, 0, 0.9476]], "relaxed_in": "r²SCAN", "starting_structure": "a calculated one from the Alexandria database"}, "ground_state": {"method": "r²SCAN", "program": "our DFT code", "energy_above_hull_meV_per_atom": 60, "magnetic_order": "antiferromagnetic"}, "notes_on_the_results": {"notes": ["Within 1.5 eV of the Fermi level the density of states, per eV and atom and averaged over about 0.1 eV, is highest (1.09) at +0.45 eV. Within 1.5 eV of the Fermi level it is lowest (0.58) at +1.25 eV.", "The remaining notes are on the crystal's structure and ground state.", "Another structure of this formula, one from Alexandria in space group P2/m, lies 42 meV per atom below the crystal."]}, "run_times": {"this_property": ["Our DFT code, r²SCAN single point with density of states (12 atoms, 336 k-points, 2,002-point k-mesh for the density of states, spin-polarised): 14 min on 16 vCPUs (AMD EPYC)."]}}